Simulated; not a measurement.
{"formula": "Zr2Ag2GeSiAs2", "space_group": "P-4m2", "property": "Bader charges", "method": {"name": "r²SCAN, with Bader's analysis of the density", "program": "our DFT code", "known_error": "In our tests on over 100 crystals, our DFT code's and VASP's mean charges of an element differed by 0.01 e in the median, and by about 0.3 e at most, in perchlorates, where our DFT code's match a calculation with all the electrons."}, "notes": ["A Bader charge is not an oxidation state: in a salt it's usually smaller, and in an alloy it also counts how the atoms share the space.", "Our own script averages the atoms' charges, and gives any maximum of the density on a bond between two like atoms of a non-metal or metalloid to those atoms.", "Electrons between the atoms, as in an electride, count as an atom's unless the density has a maximum there."], "values": {"mean_charges_e": {"Zr": 1.63, "Ag": 0.02, "Ge": -0.67, "Si": -0.56, "As": -1.04}, "mean_basin_volumes_Å3": {"Zr": 14.3, "Ag": 16.9, "Ge": 19.8, "Si": 19.1, "As": 22.2}}, "structure": {"cell": {"a": 3.764, "c": 10.287}, "sites": [["Zr", "2g", 0, 0.5, 0.2906], ["Ag", "1a", 0, 0, 0], ["Ag", "1b", 0.5, 0.5, 0], ["Ge", "1c", 0.5, 0.5, 0.5], ["Si", "1d", 0, 0, 0.5], ["As", "2g", 0, 0.5, 0.7966]], "relaxed_in": "r²SCAN", "starting_structure": "a calculated one from the Open Quantum Materials Database"}, "ground_state": {"method": "r²SCAN", "program": "our DFT code", "energy_above_hull_meV_per_atom": 104, "magnetic_order": "none"}, "run_times": {"this_property": ["Our DFT code, r²SCAN single point with Bader charges (8 atoms, 588 k-points): 34 s on 4 vCPUs (AMD EPYC)."]}}